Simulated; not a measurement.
{"formula": "Ru3Ir5", "space_group": "Pmm2", "property": "electric field gradients and quadrupole couplings", "method": {"name": "r²SCAN", "program": "dft", "known_error": "These runs use's own PAW data, which differ from the ground state's."}, "notes": ["The gradients are for atoms at rest. Vzz is the tensor's principal value of largest size. A coupling is the size of eQVzz/h, for the isotope's tabulated quadrupole moment Q (Stone, IAEA, INDC(NDS)-0833, 2021). A site's number counts its element's sites in the structure's order.", "Spin–orbit coupling is left out, which can move the gradients at and beside Ir. In our tests it moved some heavy elements' by next to nothing, and Bi's in Bi₂Se₃ by over half."], "caution": "Some of these results are doubtful; see the notes after them.", "structure": {"cell": {"a": 2.724, "b": 4.332, "c": 9.463}, "sites": [["Ru", "1a", 0, 0, 0], ["Ru", "1b", 0, 0.5, 0.1614], ["Ru", "1c", 0.5, 0, 0.2431], ["Ir", "1a", 0, 0, 0.4931], ["Ir", "1b", 0, 0.5, 0.6626], ["Ir", "1c", 0.5, 0, 0.7484], ["Ir", "1d", 0.5, 0.5, 0.4078], ["Ir", "1d", 0.5, 0.5, 0.9166]], "relaxed_in": "r²SCAN", "starting_structure": "a calculated one from the Alexandria database"}, "values": {"sites": {"Ru1": {"Vzz_1e21_V_per_m2": 0.71, "asymmetry": 0.53, "isotope": "101Ru", "quadrupole_coupling_size_MHz": 7.95, "highest_NQR_line_MHz": 2.27}, "Ru2": {"Vzz_1e21_V_per_m2": -0.46, "asymmetry": 0.45, "isotope": "101Ru", "quadrupole_coupling_size_MHz": 5.09, "highest_NQR_line_MHz": 1.47}, "Ru3": {"Vzz_1e21_V_per_m2": -0.33, "asymmetry": 0.25, "isotope": "101Ru", "quadrupole_coupling_size_MHz": 3.72, "highest_NQR_line_MHz": 1.1}, "Ir1": {"Vzz_1e21_V_per_m2": -0.51, "asymmetry": 0.32, "Vzz_axis": "along a (towards a neighbouring Ir)", "isotope": "191Ir", "quadrupole_coupling_size_MHz": 10.1, "highest_NQR_line_MHz": 5.15}, "Ir2": {"Vzz_1e21_V_per_m2": -1.21, "asymmetry": 0.45, "Vzz_axis": "along a (towards a neighbouring Ir)", "isotope": "191Ir", "quadrupole_coupling_size_MHz": 23.8, "highest_NQR_line_MHz": 12.3}, "Ir3": {"Vzz_1e21_V_per_m2": 1.12, "asymmetry": 0.88, "Vzz_axis": "along b", "isotope": "191Ir", "quadrupole_coupling_size_MHz": 22.1, "highest_NQR_line_MHz": 12.4}, "Ir4": {"Vzz_1e21_V_per_m2": 0.49, "asymmetry": 0.73, "Vzz_axis": "along b", "isotope": "191Ir", "quadrupole_coupling_size_MHz": 9.63, "highest_NQR_line_MHz": 5.22}, "Ir5": {"Vzz_1e21_V_per_m2": -0.86, "asymmetry": 0.14, "Vzz_axis": "along b", "isotope": "191Ir", "quadrupole_coupling_size_MHz": 16.9, "highest_NQR_line_MHz": 8.48}}}, "ground_state": {"method": "r²SCAN", "program": "dft", "energy_above_hull_meV_per_atom": 47, "magnetic_order": "none"}, "notes_on_the_results": {"notes": ["At Ir1, a coarser mesh of k-points changes the gradient by 10%.", "At Ir2, a coarser mesh of k-points changes the gradient by 14%.", "At Ir4, a coarser mesh of k-points changes the gradient by 12%.", "At Ir5, a coarser mesh of k-points changes the gradient by 8%.", "By Löwdin's projections in the DFT code, Ir2's d orbitals hold 7.87 electrons, and dxy + dx²−y² − (dxz + dyz)/2 − dz² is −0.03, with z along the axis of Vzz; Ir3's d orbitals hold 7.86 electrons, and dxy + dx²−y² − (dxz + dyz)/2 − dz² is +0.09, with z along the axis of Vzz; Ir5's d orbitals hold 7.82 electrons, and dxy + dx²−y² − (dxz + dyz)/2 − dz² is +0.03, with z along the axis of Vzz. These counts move charge from anions to cations, so they compare only between sites with like neighbours, and to about 0.03 electron. A positive imbalance makes Vzz more positive, but uneven p orbitals, which aren't counted, often outweigh it.", "The gradient at Ir1, Ir2, Ir3, Ir4 and Ir5 is less sure than the known error says.", "At Ru1, Ru2 and Ru3, a coarser mesh of k-points may change the gradient by up to a quarter, or by 0.04 × 10²¹ V/m² where it is small.", "Where the asymmetry is near 1, Vzz's sign and axis say little.", "The remaining notes are on the crystal's structure and ground state.", "Another structure of this formula, one from Alexandria in space group I-4m2, lies 36 meV per atom below the crystal."]}, "run_times": {"this_property": ["r²SCAN single point with electric field gradients (8 atoms, 3,528 k-points): 5.4 min on 4 vCPUs (Intel Xeon).", "r²SCAN single point with electric field gradients on a coarser k-mesh as a check (8 atoms, 1,650 k-points): 62 s on 4 vCPUs (Intel Xeon).", "r²SCAN single point (8 atoms, 792 k-points): 76 s on 4 vCPUs (Intel Xeon).", "Together these used 31 vCPU-minutes."]}}